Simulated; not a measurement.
{"series": "The ions of Co(acac)L (L neutral), in the gas", "what_changes": "the ligand L", "about": "These values are gathered from the members' own records, and the series may have further members that aren't given here. A pair of members is compared in the methods that have both. The methods disagree on it if two put it in opposite orders, each by more than any stated margin, and it's otherwise too close to tell if one is within that margin. Signs are counted likewise. A percentage is null where the mean size is within the margin. Agreement between methods doesn't show that they're right.", "quantities": [{"quantity": "the vertical ionisation energy, in eV", "methods_and_checks": ["Single points in PySCF, in a triple-zeta basis with diffuse functions (quadruple zeta for CCSD(T)), on ωB97X-D3(BJ) structures, with a shared spin–orbit shift and, unless the value is vertical, zero-point energy. A member may never have been made. The check that follows covers only the members that are marked as within it. On 24 measured vertical ionisation energies of transition metals' compounds (d⁰ and d¹⁰ halides and oxides, metallocenes and two carbonyls), ωB97M-V is off by a mean of 0.22 eV (2.3%), which passes the limit of 5% that was set beforehand, as do its trends."], "members": [{"member": "Co(acac)(C4H6) (L = C4H6, butadiene)", "note": "In ωB97M-V, Co(acac)(C4H6) is a mixture of spins (⟨S²⟩ is 2.17, against 2.00 for a pure triplet), and no energy is corrected for that.", "ωB97M-V": 7.11, "PBE0-D3(BJ)": 7.09, "r²SCAN-D4": 7.19, "B2GP-PLYP-D3(BJ)": 6.92}, {"member": "Co(acac)(C2H4) (L = C2H4, ethylene)", "note": "In the reference determinant of B2GP-PLYP-D3(BJ), Co(acac)(C2H4) is a mixture of spins (⟨S²⟩ is 2.52, against 2.00 for a pure triplet), which makes B2GP-PLYP-D3(BJ) less sure.", "ωB97M-V": 7.22, "PBE0-D3(BJ)": 7.16, "r²SCAN-D4": 7.18, "B2GP-PLYP-D3(BJ)": 7.03}, {"member": "Co(acac)(CO) (L = CO, carbonyl)", "ωB97M-V": 7.61, "PBE0-D3(BJ)": 7.61, "r²SCAN-D4": 7.76, "B2GP-PLYP-D3(BJ)": 8.16}], "agreement": {"margin": 0.05, "all methods": {"on_each_member's_sign": {"agree": 3, "disagree": 0}, "on_each_pair's_order": {"agree": 2, "disagree": 0, "too_close_to_tell": 1}}, "PBE0-D3(BJ) against ωB97M-V": {"on_each_member's_sign": {"agree": 3, "disagree": 0}, "on_each_pair's_order": {"agree": 3, "disagree": 0}, "mean_difference": -0.0267, "mean_absolute_difference_as_percent_of_the_mean_size": 0.4, "mean_absolute_difference_in_changes_between_members_as_percent_of_their_mean_size": 12.0}, "r²SCAN-D4 against ωB97M-V": {"on_each_member's_sign": {"agree": 3, "disagree": 0}, "on_each_pair's_order": {"agree": 2, "disagree": 0, "too_close_to_tell": 1}, "mean_difference": 0.0633, "mean_absolute_difference_as_percent_of_the_mean_size": 1.2, "mean_absolute_difference_in_changes_between_members_as_percent_of_their_mean_size": 38.0}, "B2GP-PLYP-D3(BJ) against ωB97M-V": {"on_each_member's_sign": {"agree": 3, "disagree": 0}, "on_each_pair's_order": {"agree": 3, "disagree": 0}, "mean_difference": 0.0567, "mean_absolute_difference_as_percent_of_the_mean_size": 4.2, "mean_absolute_difference_in_changes_between_members_as_percent_of_their_mean_size": 148.0}}}, {"quantity": "the adiabatic ionisation energy, in eV", "methods_and_checks": ["Single points in PySCF, in a triple-zeta basis with diffuse functions (quadruple zeta for CCSD(T)), on ωB97X-D3(BJ) structures, with a shared spin–orbit shift and, unless the value is vertical, zero-point energy. A member may never have been made. Each ion has the lowest form that any start reached. Other isomers weren't searched for, and may lie lower. The check that follows covers only the members that are marked as within it. On 23 measured adiabatic ionisation energies of transition metals' compounds (small oxides, carbonyls, Cp compounds and three monofluorides), ωB97M-V is off by a mean of 0.22 eV (2.9%), which passes the limit of 5% that was set beforehand, as do its trends."], "members": [{"member": "Co(acac)(C4H6) (L = C4H6, butadiene)", "note": "The methods disagree on the spin of Co(acac)(C4H6)⁺: the doublet is lower in r²SCAN-D4, by up to 0.31 eV. The relaxed Co(acac)(C4H6)⁺ is taken as the quartet in every method. In ωB97M-V, Co(acac)(C4H6) is a mixture of spins (⟨S²⟩ is 2.17, against 2.00 for a pure triplet), and no energy is corrected for that.", "ωB97M-V": 6.5, "PBE0-D3(BJ)": 6.54, "r²SCAN-D4": 6.8, "B2GP-PLYP-D3(BJ)": 6.27}, {"member": "Co(acac)(C2H4) (L = C2H4, ethylene)", "note": "In the reference determinant of B2GP-PLYP-D3(BJ), Co(acac)(C2H4) is a mixture of spins (⟨S²⟩ is 2.52, against 2.00 for a pure triplet), which makes B2GP-PLYP-D3(BJ) less sure.", "ωB97M-V": 6.49, "PBE0-D3(BJ)": 6.47, "r²SCAN-D4": 6.66, "B2GP-PLYP-D3(BJ)": 6.24}, {"member": "Co(acac)(CO) (L = CO, carbonyl)", "ωB97M-V": 6.95, "PBE0-D3(BJ)": 7.03, "r²SCAN-D4": 7.34, "B2GP-PLYP-D3(BJ)": 7.51}], "agreement": {"margin": 0.05, "all methods": {"on_each_member's_sign": {"agree": 3, "disagree": 0}, "on_each_pair's_order": {"agree": 2, "disagree": 0, "too_close_to_tell": 1}}, "PBE0-D3(BJ) against ωB97M-V": {"on_each_member's_sign": {"agree": 3, "disagree": 0}, "on_each_pair's_order": {"agree": 2, "disagree": 0, "too_close_to_tell": 1}, "mean_difference": 0.0333, "mean_absolute_difference_as_percent_of_the_mean_size": 0.7, "mean_absolute_difference_in_changes_between_members_as_percent_of_their_mean_size": 21.7}, "r²SCAN-D4 against ωB97M-V": {"on_each_member's_sign": {"agree": 3, "disagree": 0}, "on_each_pair's_order": {"agree": 2, "disagree": 0, "too_close_to_tell": 1}, "mean_difference": 0.287, "mean_absolute_difference_as_percent_of_the_mean_size": 4.3, "mean_absolute_difference_in_changes_between_members_as_percent_of_their_mean_size": 47.8}, "B2GP-PLYP-D3(BJ) against ωB97M-V": {"on_each_member's_sign": {"agree": 3, "disagree": 0}, "on_each_pair's_order": {"agree": 2, "disagree": 0, "too_close_to_tell": 1}, "mean_difference": 0.0267, "mean_absolute_difference_as_percent_of_the_mean_size": 5.2, "mean_absolute_difference_in_changes_between_members_as_percent_of_their_mean_size": 176.1}}}, {"quantity": "the adiabatic electron affinity, in eV", "methods_and_checks": ["Single points in PySCF, in a triple-zeta basis with diffuse functions (quadruple zeta for CCSD(T)), on ωB97X-D3(BJ) structures, with a shared spin–orbit shift and, unless the value is vertical, zero-point energy. A member may never have been made. Each ion has the lowest form that any start reached. Other isomers weren't searched for, and may lie lower. The check that follows covers only the members that are marked as within it. On 36 measured adiabatic electron affinities of transition metals' compounds (mostly oxides and carbonyls, with only two halides), ωB97M-V is off by a mean of 0.20 eV (9.8%), which passes the limit of 12% that was set beforehand, as do its trends."], "members": [{"member": "Co(acac)(C4H6) (L = C4H6, butadiene)", "note": "The methods disagree on the spin of Co(acac)(C4H6)⁻: the doublet is lower in r²SCAN-D4, by up to 0.33 eV. The relaxed Co(acac)(C4H6)⁻ is taken as the quartet in every method. In ωB97M-V, Co(acac)(C4H6) is a mixture of spins (⟨S²⟩ is 2.17, against 2.00 for a pure triplet), and no energy is corrected for that.", "ωB97M-V": 0.49, "PBE0-D3(BJ)": 0.44, "r²SCAN-D4": 0.22, "B2GP-PLYP-D3(BJ)": 0.63}, {"member": "Co(acac)(C2H4) (L = C2H4, ethylene)", "note": "In the reference determinant of B2GP-PLYP-D3(BJ), Co(acac)(C2H4) is a mixture of spins (⟨S²⟩ is 2.52, against 2.00 for a pure triplet), which makes B2GP-PLYP-D3(BJ) less sure. In the reference determinant of B2GP-PLYP-D3(BJ), Co(acac)(C2H4)⁻ is a mixture of spins (⟨S²⟩ is 1.24, against 0.75 for a pure doublet), which makes B2GP-PLYP-D3(BJ) less sure.", "ωB97M-V": 0.21, "PBE0-D3(BJ)": 0.12, "r²SCAN-D4": 0.37, "B2GP-PLYP-D3(BJ)": 0.69}, {"member": "Co(acac)(CO) (L = CO, carbonyl)", "note": "The double hybrid lies 0.76 eV outside the other functionals' range for this value. Either side may be wrong, as where one determinant describes a species badly. In ωB97M-V, Co(acac)(CO)⁻ is a mixture of spins (⟨S²⟩ is 1.01, against 0.75 for a pure doublet), and no energy is corrected for that.", "ωB97M-V": 0.58, "PBE0-D3(BJ)": 0.62, "r²SCAN-D4": 0.94, "B2GP-PLYP-D3(BJ)": -0.18}], "agreement": {"margin": 0.05, "all methods": {"on_each_member's_sign": {"agree": 2, "disagree": 1}, "on_each_pair's_order": {"agree": 0, "disagree": 3}}, "PBE0-D3(BJ) against ωB97M-V": {"on_each_member's_sign": {"agree": 3, "disagree": 0}, "on_each_pair's_order": {"agree": 3, "disagree": 0}, "mean_difference": -0.0333, "mean_absolute_difference_as_percent_of_the_mean_size": 14.1, "mean_absolute_difference_in_changes_between_members_as_percent_of_their_mean_size": 35.1}, "r²SCAN-D4 against ωB97M-V": {"on_each_member's_sign": {"agree": 3, "disagree": 0}, "on_each_pair's_order": {"agree": 2, "disagree": 1}, "mean_difference": 0.0833, "mean_absolute_difference_as_percent_of_the_mean_size": 61.7, "mean_absolute_difference_in_changes_between_members_as_percent_of_their_mean_size": 170.3}, "B2GP-PLYP-D3(BJ) against ωB97M-V": {"on_each_member's_sign": {"agree": 2, "disagree": 1}, "on_each_pair's_order": {"agree": 0, "disagree": 3}, "mean_difference": -0.0467, "mean_absolute_difference_as_percent_of_the_mean_size": 107.8, "mean_absolute_difference_in_changes_between_members_as_percent_of_their_mean_size": 335.1}}}, {"quantity": "the peak of the total cross section for ionisation by electrons, in Å²", "methods_and_checks": ["The binary-encounter-Bethe (BEB) model, on PySCF's Hartree–Fock orbitals with its threshold moved to DFT's ionisation energy, or on G₀W₀'s levels from ωB97X-D3(BJ). Both have core potentials beyond Ne. On 1 measured peak cross section of a transition metal's compound, BEB on Hartree–Fock's levels is off by 0.30 Å² (2.0%), but that is too few to judge."], "members": [{"member": "Co(acac)(C4H6) (L = C4H6, butadiene)", "note": "In ωB97M-V, Co(acac)(C4H6) is a mixture of spins (⟨S²⟩ is 2.17, against 2.00 for a pure triplet), and no energy is corrected for that.", "BEB on Hartree–Fock's levels": 25.6, "BEB on G₀W₀'s levels": 30.5}, {"member": "Co(acac)(C2H4) (L = C2H4, ethylene)", "note": "In the reference determinant of B2GP-PLYP-D3(BJ), Co(acac)(C2H4) is a mixture of spins (⟨S²⟩ is 2.52, against 2.00 for a pure triplet), which makes B2GP-PLYP-D3(BJ) less sure.", "BEB on Hartree–Fock's levels": 21.2, "BEB on G₀W₀'s levels": 25.7}, {"member": "Co(acac)(CO) (L = CO, carbonyl)", "BEB on Hartree–Fock's levels": 18.9, "BEB on G₀W₀'s levels": 23.0}], "agreement": {"BEB on G₀W₀'s levels against BEB on Hartree–Fock's levels": {"on_each_member's_sign": {"agree": 3, "disagree": 0}, "on_each_pair's_order": {"agree": 3, "disagree": 0}, "mean_difference": 4.5, "mean_absolute_difference_as_percent_of_the_mean_size": 20.5, "mean_absolute_difference_in_changes_between_members_as_percent_of_their_mean_size": 11.9}}}, {"quantity": "the mean static electronic polarisability, in Å³", "methods_and_checks": ["ωB97M-V without its VV10 term, in PySCF, with all electrons in x2c-TZVPPall and diffuse functions. The polarisability is the electronic part alone, from the dipole in small static fields. The check that follows covers only the members that are marked as within it. On 16 measured polarisabilities (of hydrides, halides, three metallocenes and OsO4), ωB97M-V is off by a mean of 0.31 Å³ (3.6%), which passes the limit of 6% that was set beforehand, as do its trends."], "members": [{"member": "Co(acac)(C4H6) (L = C4H6, butadiene)", "note": "In ωB97M-V, Co(acac)(C4H6) is a mixture of spins (⟨S²⟩ is 2.17, against 2.00 for a pure triplet), and no energy is corrected for that.", "ωB97M-V": 22.1}, {"member": "Co(acac)(C2H4) (L = C2H4, ethylene)", "note": "In the reference determinant of B2GP-PLYP-D3(BJ), Co(acac)(C2H4) is a mixture of spins (⟨S²⟩ is 2.52, against 2.00 for a pure triplet), which makes B2GP-PLYP-D3(BJ) less sure.", "ωB97M-V": 18.7}, {"member": "Co(acac)(CO) (L = CO, carbonyl)", "ωB97M-V": 17.1}]}]}